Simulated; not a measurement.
{"formula": "Li2FeCrO4", "space_group": "P-1", "property": "relaxed structure and formation energy", "method": {"name": "r²SCAN+U (U = 2.5 eV on Fe and 1 eV on Cr)", "program": "dft", "known_error": "On oxides and halides with a U in our tests, it missed measured formation enthalpies by 0.03 eV per atom and volumes by 1% on average. Its competing phases and elements may have used any of our builds. Put on one zero, their energies agreed within 0.13 meV per atom in nine of ten, but about one magnetic run in fifty ended in another state."}, "notes": ["A learned potential took the relaxation's first steps, and DFT finished it. No distortion of lower symmetry was looked for, except any that an order of spins or orbitals brings, so the crystal may be unstable against one.", "The hull is built from a list of measured and predicted phases of these elements, in the same method. Most of those were relaxed by a learned potential and then loosely by DFT, which in a few left the potential's cell as it was.", "The energies of the metals with a U, and of O₂, F₂ and Cl₂, each have a shift that is fitted to measured formation enthalpies.", "A label such as Li1 counts that element's sites, in the structure's order.", "The formation energy is relative to bcc Li, Fe's fitted energy, Cr's fitted energy and O₂'s fitted energy.", "In our tests on oxides, the gap in r²SCAN with a U missed measured ones by 0.5 eV on average, and was about as often too wide as too narrow.", "r²SCAN+U can choose the wrong magnetic order, or give one to a crystal that really has none."], "caution": "Some of these results are doubtful; see the notes after them.", "values": {"formation_energy_eV_per_atom": -2.167, "energy_above_hull_meV_per_atom": 12, "band_gap_eV": 1.79, "gap_is_direct": false, "least_direct_gap_eV": 1.84, "density_g_per_cm3": 4.32, "volume_Å3_per_atom": 8.92, "magnetic_order": "ferrimagnetic", "kind_of_order_is_decided_in_this_method": false, "net_moment_μB_per_formula_unit": 2.0, "dimensions_of_bonding": 3, "is_polar": false, "nearest_neighbours_Å": {"Cr–O": 1.99, "Fe–O": 2.02, "Li–O": 2.1}, "neighbours": {"Li1, Li2, Li3 and Li4": "6 O at 2.10 to 2.16 Å [LiO₆ octahedron, angles 86 to 94°]", "Fe1 and Fe2": "6 O at 2.02 to 2.04 Å [FeO₆ octahedron, angles 86 to 94°]", "Cr1 and Cr2": "6 O at 1.99 to 2.00 Å [CrO₆ octahedron, angles 85 to 94°]", "O1, O2 and O3": "1 Cr at 1.99 to 2.00 Å, 2 Fe at 2.03 to 2.04 Å and 3 Li at 2.12 to 2.16 Å", "O4, O5 and O6": "2 Cr at 2.00 Å, 1 Fe at 2.02 to 2.03 Å and 3 Li at 2.10 to 2.16 Å"}, "shortest_distances_of_other_pairs_Å": {"Li–Li": 2.9, "Fe–Cr": 2.91, "Li–Cr": 2.92, "Li–Fe": 2.93, "Cr–Cr": 2.94, "Fe–Fe": 2.94}, "lowest_mixture_of_other_formulas": [{"formula": "LiCrO2", "space_group": "R-3m", "share_of_atoms": 0.5, "formation_energy_eV_per_atom": -2.41, "structure_is_from": "the Materials Project"}, {"formula": "LiFeO2", "space_group": "I4_1/amd", "share_of_atoms": 0.5, "formation_energy_eV_per_atom": -1.949, "structure_is_from": "the Materials Project"}], "energy_above_that_mixture_meV_per_atom": 12}, "structure": {"cell": {"a": 5.096, "b": 5.85, "c": 7.756, "alpha": 79.05, "beta": 77.45, "gamma": 73.29}, "sites": [["Li", "1a", 0, 0, 0], ["Li", "1c", 0, 0.5, 0], ["Li", "2i", 0.002, 0.6639, 0.3347], ["Li", "2i", 0.0023, 0.8318, 0.6679], ["Fe", "1f", 0.5, 0, 0.5], ["Fe", "2i", 0.4999, 0.8298, 0.1664], ["Cr", "1h", 0.5, 0.5, 0.5], ["Cr", "2i", 0.4999, 0.6689, 0.8333], ["O", "2i", 0.2692, 0.9939, 0.7498], ["O", "2i", 0.2696, 0.825, 0.4158], ["O", "2i", 0.2697, 0.1645, 0.083], ["O", "2i", 0.2735, 0.6564, 0.0783], ["O", "2i", 0.2742, 0.5003, 0.7449], ["O", "2i", 0.2738, 0.3329, 0.4121]], "relaxed_in": "r²SCAN+U (U = 2.5 eV on Fe and 1 eV on Cr)", "before_relaxation": {"source": "a calculated one from the Materials Project", "space_group": "P-1", "cell": {"a": 5.164, "b": 5.952, "c": 7.871, "alpha": 79.12, "beta": 77.33, "gamma": 73.34}, "sites": [["Li", "1a", 0, 0, 0], ["Li", "1c", 0, 0.5, 0], ["Li", "2i", 0.0018, 0.6646, 0.3335], ["Li", "2i", 0.0019, 0.8308, 0.6677], ["Fe", "1f", 0.5, 0, 0.5], ["Fe", "2i", 0.4995, 0.8347, 0.1664], ["Cr", "1h", 0.5, 0.5, 0.5], ["Cr", "2i", 0.4992, 0.6654, 0.8332], ["O", "2i", 0.2705, 0.9934, 0.7494], ["O", "2i", 0.2709, 0.8272, 0.415], ["O", "2i", 0.2725, 0.1635, 0.0823], ["O", "2i", 0.2734, 0.6604, 0.0802], ["O", "2i", 0.2744, 0.4939, 0.7466], ["O", "2i", 0.275, 0.3282, 0.4139]]}}, "notes_on_the_results": {"notes": ["Through its 6 O, each Li shares edges with 6 Li, 2 to 4 Fe and 2 to 4 Cr, and corners with 2 to 4 Fe and 2 to 4 Cr. Through its 6 O, each Fe shares edges with 6 Li, 2 Fe and 4 Cr, and corners with 6 Li. Through its 6 O, each Cr shares edges with 6 Li, 4 Fe and 2 Cr, and corners with 6 Li.", "Another structure of this formula, one from the Materials Project in space group C2, is level with the crystal, and has nearly the same volume.", "The magnetic order is undecided, since the lowest states are too close to rank with confidence.", "The gap depends on the order: in r²SCAN+U and on the same k-points, another state, with opposed spins and no net moment, has a gap that is 0.09 eV wider.", "Occupations of the d shells' natural orbitals, out of 1 for each spin, with U = 1 eV on Cr and 2.5 eV on Fe: Fe1, majority 1.00 × 3, 0.99 × 2 and minority 0.29, 0.27, 0.10, 0.09 × 2; Fe2, majority 1.00 × 3, 0.99 × 2 and minority 0.28, 0.27, 0.10, 0.09 × 2; Cr1, majority 0.99, 0.98 × 2, 0.33, 0.31 and minority 0.25, 0.24, 0.10 × 3; Cr2, majority 0.98 × 3, 0.32 × 2 and minority 0.24 × 2, 0.10 × 3.", "The band gap is indirect, from the zone-boundary point k = (0.5, 0.5, 0) to the zone-boundary point k = (0.5, 0.5, 0.5). Both edges of the gap belong to the minority spin. The least direct gap within one spin lies at the zone-boundary point k = (0.5, 0.5, 0). Here k is in the reciprocal axes of the conventional cell."]}, "run_times": {"relaxation_and_ground_state": ["The learned potential PET-OMat, first guess at the structure, which DFT may not use (24 atoms): 9 s on 4 vCPUs (Intel Xeon).", "r²SCAN+U single point, 51 runs (spin-polarised): from 7 s (24 atoms, 48 k-points, light settings) to 84 s (48 atoms, 112 k-points) on 16 vCPUs, summing to 14 min.", "r²SCAN+U single point (24 atoms, 48 k-points, light settings): 13 s on 4 vCPUs (Intel Xeon).", "r²SCAN+U relaxation, 4 runs (spin-polarised): from 13 s (24 atoms, 48 k-points, 6 steps) to 49 s (48 atoms, 24 k-points, 5 steps) on 16 vCPUs, summing to 1.9 min.", "r²SCAN+U search for the lowest filling of the orbitals (24 atoms, 12 k-points, spin-polarised, light settings): 3.8 min on 4 vCPUs (Intel Xeon).", "r²SCAN+U single point with band energies, 2 runs (24 atoms, 224 k-points, spin-polarised): 43 s (bands at 14 k-points) and 61 s (bands at 135 k-points) on 16 vCPUs (Intel Xeon).", "Together these used 5.1 vCPU-hours."]}}